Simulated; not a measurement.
{"formula": "SrAgCrF6", "space_group": "P2_1/c", "property": "magnetic ground state among collinear orders", "method": {"name": "r²SCAN+U (U = 1 eV on Cr)", "program": "dft", "known_error": "On oxides and halides with a U in our tests, it told rightly whether a magnet has a net moment or is an antiferromagnet in 158 of 184, missed measured ordered moments by 0.3 μB on average, and gave an order to 10 of 11 that really have none. Its competing phases and elements may have used any of our builds. Put on one zero, their energies agreed within 0.13 meV per atom in nine of ten, but about one magnetic run in fifty ended in another state."}, "notes": ["The moments are spins alone, and a site's is that within a sphere whose radius is about 0.4 of its atom's shortest bond.", "In our tests on five chlorides and bromides, the gap in r²SCAN with a U was up to 1.5 eV too narrow. We have tested no fluoride, whose gap may be several eV too narrow."], "caution": "Some of these results are doubtful; see the notes after them.", "values": {"magnetic_order": "ferromagnetic", "kind_of_order_is_decided_in_this_method": false, "net_moment_μB_per_formula_unit": 3.0, "magnetisation_T": 0.28, "site_moments_μB": {"Cr": 2.39}}, "structure": {"cell": {"a": 5.581, "b": 9.489, "c": 9.552, "beta": 93.13}, "sites": [["Ag", "4e", 0.2242, 0.0467, 0.3847], ["Sr", "4e", 0.2556, 0.6733, 0.51], ["Cr", "4e", 0.2738, 0.0807, 0.7407], ["F", "4e", 0.0369, 0.185, 0.6337], ["F", "4e", 0.03, 0.0134, 0.8585], ["F", "4e", 0.2211, 0.583, 0.1217], ["F", "4e", 0.3382, 0.2255, 0.8739], ["F", "4e", 0.4769, 0.6513, 0.8685], ["F", "4e", 0.4941, 0.0248, 0.1464]], "relaxed_in": "r²SCAN+U (U = 1 eV on Cr)", "starting_structure": "a guess, made by putting other elements into another crystal's structure, and relaxing or resizing it with learned potentials"}, "ground_state": {"method": "r²SCAN+U", "program": "dft", "energy_above_hull_meV_per_atom": 0}, "notes_on_the_results": {"notes": ["The lowest orders that were compared lie within 1 meV per magnetic atom of each other, so in this method the crystal would order only below about 10 K, if at all, unless other pairs of spins couple more strongly.", "The magnetic order is undecided, since the lowest states are too close to rank with confidence. One of them has opposed spins and no net moment, and the values are for another.", "This is the lowest state found from 14 collinear starts. The gap depends on the order: in r²SCAN+U and on the same k-points, another state, with opposed spins and no net moment, has a gap that is 0.13 eV wider."]}}